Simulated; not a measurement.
{"material": "Al₀.₇₅Ga₀.₂₅N/Al₀.₂₅Ga₀.₇₅N on AlN(0001)", "family": "junctions of wurtzite nitrides and oxides", "design": {"substrate": "AlN", "face": "0001", "first": "Al0.75Ga0.25N", "second": "Al0.25Ga0.75N"}, "junction": "Al₀.₇₅Ga₀.₂₅N/Al₀.₂₅Ga₀.₇₅N on AlN(0001)", "substrate": "AlN", "face": "0001", "method": "VASP. Each layer is strained to the substrate's lattice and relaxed in r²SCAN+rVV10. Its band edges are HSE06's, plus the shift that spin–orbit coupling gives the valence edge in r²SCAN. A superlattice of the two, relaxed in r²SCAN, lines them up. An alloy's conduction edge is the centre of its lowest unfolded valley.", "check_against_measurements": {"summary": "Against ten measured wurtzite junctions, all with GaN or ZnO as one side, changes in the barrier for holes were worse than predicting none. That comes from ScAlN on GaN, which missed a second-hand value (Jin et al., 2020, as quoted by Lonergan et al., 2026) by 0.79 eV. Our DFT code gives the same barrier within 0.01, and the cause is unchecked. Scandium was left out of these rules after that was seen. The other nine missed by 0.07 on average, where their measured barriers average only 0.11 and none is over 0.25, so they miss the bar too. Of four barriers for electrons, two came out at about half the measured value, and one at over twice it. Larger barriers are unchecked, and the gaps weren't scored.", "properties": {"barrier for electrons": {"bar": "missed, with only four measured junctions against the six needed, which were 0.18 eV off on barriers that average 0.33", "least_change_taken_as_resolved": "0.35 eV"}, "barrier for holes": {"bar": "missed, with an error in a change of 0.25 eV, or 0.09 without one junction with scandium, where predicting no change has 0.17 and the bar is half of that", "least_change_taken_as_resolved": "0.35 eV"}}, "failed": {"barrier for holes, counting one junction with scandium, which was then left out of the family": "an error in a change of 0.25 eV, against a bar of 0.09 and 0.17 for predicting no change"}}, "limits": "The atoms are at rest and the interfaces abrupt. Each layer is taken as coherent and uniform, whether or not it could be grown so. This method's gaps are mostly too small, by up to about 0.3 eV in cubic III–V compounds, 0.5 in cubic II–VI ones and 0.9 in ZnO, so it can close a narrow gap that is really open. On this polar face the layers' polarisation gives them fields. The barriers are the steps at the interfaces, without those. An alloy's small cell can split its top valence bands without any strain, which lifts its valence edge. The small cell also mixes the valleys, so the conduction edge can lie 0.3 eV above the cell's lowest level, and is then uncertain by about 0.1. The line-up is the mean over two cuts of the alloy's cell, of which the first is shown.", "definition": "A barrier is the step in energy that a carrier meets in passing from the first layer into the second, as the mean of the superlattice's two interfaces. For electrons it is the second layer's conduction edge less the first's, and for holes the first layer's valence edge less the second's.", "barriers_eV": {"HSE06": {"electrons": -0.668, "holes": -0.521}, "HSE06 with spin–orbit coupling": {"electrons": -0.668, "holes": -0.518}}, "alignment_as_calculated": "of type I, with both carriers in the second layer", "fields_along_0001_in_the_superlattices_layers_MV_per_cm": [2.7, -2.9], "first_layer": {"material": "Al0.75Ga0.25N", "cell": "one special quasirandom structure of 32 atoms", "unstrained_a_by_Vegards_law_A": 3.122, "mean_strain_in_plane_percent": -0.64, "strain_along_growth_axis_percent": 0.47, "mean_tensile_stress_in_plane_GPa": -2.9, "mean_bond_lengths_A": {"Al–N": 1.885, "Ga–N": 1.936}, "band_gap_eV": {"HSE06": 5.045, "HSE06 with spin–orbit coupling": 5.042}, "HSE06_valleys_above_conduction_edge_eV": {"Γ": [0.0], "U": [1.04, 1.05, 1.03], "K": [1.27], "M": [1.9, 1.92, 1.9]}, "r2SCAN_splitting_of_top_two_valence_bands_by_strain_and_the_cells_low_symmetry_eV": 0.013, "structure_before_relaxing": {"cell_A": [[6.204, 0.0, 0.0], [-3.102, 5.373, 0.0], [0.0, 0.0, 10.085]], "symbols": ["Al", "N", "Al", "N", "Al", "N", "Ga", "N", "Al", "N", "Ga", "N", "Al", "N", "Al", "N", "Al", "N", "Al", "N", "Al", "N", "Ga", "N", "Al", "N", "Al", "N", "Ga", "N", "Al", "N"], "positions_A": [[-0.0, 1.791, 1.261], [-0.0, 1.791, 3.152], [1.551, 0.895, 3.782], [1.551, 0.895, 0.63], [-0.0, 1.791, 6.303], [-0.0, 1.791, 8.194], [1.551, 0.895, 8.824], [1.551, 0.895, 5.673], [-1.551, 4.477, 1.261], [-1.551, 4.477, 3.152], [-0.0, 3.582, 3.782], [-0.0, 3.582, 0.63], [-1.551, 4.477, 6.303], [-1.551, 4.477, 8.194], [-0.0, 3.582, 8.824], [-0.0, 3.582, 5.673], [3.102, 1.791, 1.261], [3.102, 1.791, 3.152], [4.653, 0.895, 3.782], [4.653, 0.895, 0.63], [3.102, 1.791, 6.303], [3.102, 1.791, 8.194], [4.653, 0.895, 8.824], [4.653, 0.895, 5.673], [1.551, 4.477, 1.261], [1.551, 4.477, 3.152], [3.102, 3.582, 3.782], [3.102, 3.582, 0.63], [1.551, 4.477, 6.303], [1.551, 4.477, 8.194], [3.102, 3.582, 8.824], [3.102, 3.582, 5.673]]}, "structure_after_relaxing": {"cell_A": [[6.204, 0.0, 0.0], [-3.102, 5.373, 0.0], [0.0, 0.0, 10.094]], "symbols": ["Al", "N", "Al", "N", "Al", "N", "Ga", "N", "Al", "N", "Ga", "N", "Al", "N", "Al", "N", "Al", "N", "Al", "N", "Al", "N", "Ga", "N", "Al", "N", "Al", "N", "Ga", "N", "Al", "N"], "positions_A": [[0.001, 1.794, 1.264], [0.003, 1.752, 3.15], [1.551, 0.893, 3.774], [1.554, 0.898, 0.689], [0.001, 1.785, 6.287], [-0.001, 1.828, 8.176], [1.553, 0.898, 8.829], [1.551, 0.891, 5.681], [-1.554, 4.474, 1.252], [-1.586, 4.497, 3.14], [-0.002, 3.583, 3.773], [-0.003, 3.579, 0.644], [-1.557, 4.478, 6.299], [-1.554, 4.439, 8.198], [-0.007, 3.58, 8.833], [-0.033, 3.565, 5.714], [3.1, 1.797, 1.276], [3.099, 1.792, 3.172], [4.653, 0.896, 3.762], [4.65, 0.9, 0.701], [3.102, 1.793, 6.272], [3.102, 1.832, 8.163], [4.65, 0.906, 8.843], [4.654, 0.93, 5.659], [1.553, 4.471, 1.249], [1.585, 4.493, 3.144], [3.104, 3.582, 3.765], [3.105, 3.576, 0.64], [1.559, 4.478, 6.307], [1.553, 4.441, 8.259], [3.108, 3.578, 8.835], [3.137, 3.566, 5.654]]}}, "second_layer": {"material": "Al0.25Ga0.75N", "cell": "one special quasirandom structure of 32 atoms", "unstrained_a_by_Vegards_law_A": 3.162, "mean_strain_in_plane_percent": -1.9, "strain_along_growth_axis_percent": 1.06, "mean_tensile_stress_in_plane_GPa": -9.1, "mean_bond_lengths_A": {"Al–N": 1.876, "Ga–N": 1.927}, "band_gap_eV": {"HSE06": 3.856, "HSE06 with spin–orbit coupling": 3.856}, "HSE06_valleys_above_conduction_edge_eV": {"Γ": [0.0], "U": [1.67, 1.66, 1.65], "K": [2.16], "M": [2.83, 2.79, 2.8]}, "r2SCAN_splitting_of_top_two_valence_bands_by_strain_and_the_cells_low_symmetry_eV": 0.017, "structure_before_relaxing": {"cell_A": [[6.204, 0.0, 0.0], [-3.102, 5.373, 0.0], [0.0, 0.0, 10.375]], "symbols": ["Al", "N", "Ga", "N", "Ga", "N", "Ga", "N", "Ga", "N", "Al", "N", "Ga", "N", "Ga", "N", "Ga", "N", "Ga", "N", "Al", "N", "Ga", "N", "Ga", "N", "Ga", "N", "Al", "N", "Ga", "N"], "positions_A": [[-0.0, 1.791, 1.297], [-0.0, 1.791, 3.242], [1.551, 0.895, 3.89], [1.551, 0.895, 0.648], [-0.0, 1.791, 6.484], [-0.0, 1.791, 8.429], [1.551, 0.895, 9.078], [1.551, 0.895, 5.836], [-1.551, 4.477, 1.297], [-1.551, 4.477, 3.242], [-0.0, 3.582, 3.89], [-0.0, 3.582, 0.648], [-1.551, 4.477, 6.484], [-1.551, 4.477, 8.429], [-0.0, 3.582, 9.078], [-0.0, 3.582, 5.836], [3.102, 1.791, 1.297], [3.102, 1.791, 3.242], [4.653, 0.895, 3.89], [4.653, 0.895, 0.648], [3.102, 1.791, 6.484], [3.102, 1.791, 8.429], [4.653, 0.895, 9.078], [4.653, 0.895, 5.836], [1.551, 4.477, 1.297], [1.551, 4.477, 3.242], [3.102, 3.582, 3.89], [3.102, 3.582, 0.648], [1.551, 4.477, 6.484], [1.551, 4.477, 8.429], [3.102, 3.582, 9.078], [3.102, 3.582, 5.836]]}, "structure_after_relaxing": {"cell_A": [[6.204, 0.0, 0.0], [-3.102, 5.373, 0.0], [0.0, 0.0, 10.365]], "symbols": ["Al", "N", "Ga", "N", "Ga", "N", "Ga", "N", "Ga", "N", "Al", "N", "Ga", "N", "Ga", "N", "Ga", "N", "Ga", "N", "Al", "N", "Ga", "N", "Ga", "N", "Ga", "N", "Al", "N", "Ga", "N"], "positions_A": [[-0.002, 1.793, 1.306], [-0.004, 1.829, 3.203], [1.545, 0.9, 3.894], [1.516, 0.914, 0.665], [0.0, 1.798, 6.476], [0.0, 1.793, 8.41], [1.554, 0.9, 9.08], [1.584, 0.917, 5.835], [-1.55, 4.475, 1.313], [-1.522, 4.456, 3.264], [0.001, 3.575, 3.888], [0.002, 3.544, 0.659], [-1.541, 4.475, 6.475], [-1.545, 4.478, 8.415], [0.008, 3.583, 9.082], [0.035, 3.599, 5.776], [3.104, 1.791, 1.302], [3.104, 1.794, 3.235], [4.657, 0.898, 3.906], [4.688, 0.912, 0.654], [3.104, 1.79, 6.479], [3.102, 1.787, 8.366], [4.65, 0.891, 9.067], [4.621, 0.878, 5.858], [1.549, 4.478, 1.316], [1.52, 4.459, 3.258], [3.099, 3.582, 3.92], [3.099, 3.584, 0.631], [1.544, 4.475, 6.464], [1.545, 4.477, 8.354], [3.094, 3.58, 9.054], [3.07, 3.562, 5.87]]}}, "superlattice_before_relaxing": {"cell_A": [[6.204, 0.0, 0.0], [-3.102, 5.373, 0.0], [0.0, 0.0, 30.688]], "symbols": ["Al", "N", "Al", "N", "Al", "N", "Ga", "N", "Al", "N", "Ga", "N", "Al", "N", "Al", "N", "Al", "N", "Al", "N", "Al", "N", "Ga", "N", "Al", "N", "Al", "N", "Ga", "N", "Al", "N", "Al", "N", "Al", "N", "Al", "N", "Ga", "N", "Al", "N", "Al", "N", "Al", "N", "Al", "N", "Al", "N", "Ga", "N", "Ga", "N", "Ga", "N", "Ga", "N", "Al", "N", "Ga", "N", "Ga", "N", "Ga", "N", "Ga", "N", "Al", "N", "Ga", "N", "Ga", "N", "Ga", "N", "Al", "N", "Ga", "N", "Al", "N", "Ga", "N", "Ga", "N", "Al", "N", "Ga", "N", "Ga", "N", "Ga", "N", "Ga", "N"], "positions_A": [[0.001, 1.794, 1.264], [0.003, 1.752, 3.15], [1.551, 0.893, 3.774], [1.554, 0.898, 0.689], [0.001, 1.785, 6.287], [-0.001, 1.828, 8.176], [1.553, 0.898, 8.829], [1.551, 0.891, 5.681], [-1.554, 4.474, 1.252], [-1.586, 4.497, 3.14], [-0.002, 3.583, 3.773], [-0.003, 3.579, 0.644], [-1.557, 4.478, 6.299], [-1.554, 4.439, 8.198], [-0.007, 3.58, 8.833], [-0.033, 3.565, 5.714], [3.1, 1.797, 1.276], [3.099, 1.792, 3.172], [4.653, 0.896, 3.762], [4.65, 0.9, 0.701], [3.102, 1.793, 6.272], [3.102, 1.832, 8.163], [4.65, 0.906, 8.843], [4.654, 0.93, 5.659], [1.553, 4.471, 1.249], [1.585, 4.493, 3.144], [3.104, 3.582, 3.765], [3.105, 3.576, 0.64], [1.559, 4.478, 6.307], [1.553, 4.441, 8.259], [3.108, 3.578, 8.835], [3.137, 3.566, 5.654], [0.001, 1.794, 11.358], [0.003, 1.752, 13.244], [1.551, 0.893, 13.867], [1.554, 0.898, 10.783], [-1.554, 4.474, 11.345], [-1.586, 4.497, 13.233], [-0.002, 3.583, 13.866], [-0.003, 3.579, 10.738], [3.1, 1.797, 11.369], [3.099, 1.792, 13.266], [4.653, 0.896, 13.856], [4.65, 0.9, 10.794], [1.553, 4.471, 11.342], [1.585, 4.493, 13.237], [3.104, 3.582, 13.859], [3.105, 3.576, 10.734], [-0.002, 1.793, 16.446], [-0.004, 1.829, 18.344], [1.545, 0.9, 19.034], [1.516, 0.914, 15.805], [0.0, 1.798, 21.617], [0.0, 1.793, 23.55], [1.554, 0.9, 24.22], [1.584, 0.917, 20.975], [-1.55, 4.475, 16.454], [-1.522, 4.456, 18.404], [0.001, 3.575, 19.028], [0.002, 3.544, 15.8], [-1.541, 4.475, 21.615], [-1.545, 4.478, 23.556], [0.008, 3.583, 24.222], [0.035, 3.599, 20.916], [3.104, 1.791, 16.442], [3.104, 1.794, 18.375], [4.657, 0.898, 19.046], [4.688, 0.912, 15.794], [3.104, 1.79, 21.619], [3.102, 1.787, 23.506], [4.65, 0.891, 24.207], [4.621, 0.878, 20.998], [1.549, 4.478, 16.456], [1.52, 4.459, 18.399], [3.099, 3.582, 19.061], [3.099, 3.584, 15.771], [1.544, 4.475, 21.605], [1.545, 4.477, 23.494], [3.094, 3.58, 24.195], [3.07, 3.562, 21.01], [-0.002, 1.793, 26.811], [-0.004, 1.829, 28.708], [1.545, 0.9, 29.399], [1.516, 0.914, 26.17], [-1.55, 4.475, 26.818], [-1.522, 4.456, 28.769], [0.001, 3.575, 29.393], [0.002, 3.544, 26.164], [3.104, 1.791, 26.807], [3.104, 1.794, 28.74], [4.657, 0.898, 29.411], [4.688, 0.912, 26.159], [1.549, 4.478, 26.821], [1.52, 4.459, 28.764], [3.099, 3.582, 29.425], [3.099, 3.584, 26.136]]}, "superlattice_after_relaxing": {"cell_A": [[6.204, 0.0, 0.0], [-3.102, 5.373, 0.0], [0.0, 0.0, 30.688]], "symbols": ["Al", "N", "Al", "N", "Al", "N", "Ga", "N", "Al", "N", "Ga", "N", "Al", "N", "Al", "N", "Al", "N", "Al", "N", "Al", "N", "Ga", "N", "Al", "N", "Al", "N", "Ga", "N", "Al", "N", "Al", "N", "Al", "N", "Al", "N", "Ga", "N", "Al", "N", "Al", "N", "Al", "N", "Al", "N", "Al", "N", "Ga", "N", "Ga", "N", "Ga", "N", "Ga", "N", "Al", "N", "Ga", "N", "Ga", "N", "Ga", "N", "Ga", "N", "Al", "N", "Ga", "N", "Ga", "N", "Ga", "N", "Al", "N", "Ga", "N", "Al", "N", "Ga", "N", "Ga", "N", "Al", "N", "Ga", "N", "Ga", "N", "Ga", "N", "Ga", "N"], "positions_A": [[0.001, 1.792, 1.26], [0.002, 1.752, 3.144], [1.551, 0.893, 3.776], [1.551, 0.899, 0.672], [0.001, 1.785, 6.292], [-0.0, 1.829, 8.177], [1.554, 0.898, 8.836], [1.55, 0.892, 5.679], [-1.548, 4.477, 1.251], [-1.583, 4.499, 3.136], [-0.003, 3.582, 3.779], [-0.0, 3.578, 0.625], [-1.558, 4.478, 6.302], [-1.555, 4.439, 8.198], [-0.008, 3.58, 8.839], [-0.034, 3.565, 5.715], [3.1, 1.789, 1.274], [3.1, 1.788, 3.168], [4.653, 0.896, 3.769], [4.652, 0.898, 0.678], [3.101, 1.794, 6.276], [3.101, 1.834, 8.164], [4.649, 0.907, 8.847], [4.654, 0.931, 5.66], [1.547, 4.476, 1.256], [1.581, 4.496, 3.145], [3.105, 3.582, 3.762], [3.101, 3.578, 0.684], [1.559, 4.477, 6.314], [1.553, 4.44, 8.262], [3.109, 3.578, 8.843], [3.137, 3.566, 5.65], [0.0, 1.794, 11.364], [0.001, 1.753, 13.243], [1.547, 0.895, 13.874], [1.554, 0.898, 10.787], [-1.553, 4.473, 11.356], [-1.583, 4.496, 13.243], [-0.0, 3.58, 13.884], [-0.004, 3.58, 10.739], [3.101, 1.796, 11.381], [3.101, 1.791, 13.275], [4.657, 0.895, 13.869], [4.649, 0.901, 10.794], [1.552, 4.472, 11.349], [1.583, 4.495, 13.239], [3.102, 3.584, 13.864], [3.105, 3.575, 10.739], [-0.002, 1.785, 16.438], [-0.003, 1.825, 18.341], [1.546, 0.901, 19.028], [1.513, 0.913, 15.77], [0.0, 1.798, 21.611], [0.0, 1.793, 23.552], [1.553, 0.899, 24.218], [1.585, 0.917, 20.976], [-1.557, 4.48, 16.448], [-1.523, 4.457, 18.403], [0.002, 3.574, 19.014], [-0.001, 3.543, 15.824], [-1.54, 4.474, 21.608], [-1.545, 4.477, 23.556], [0.008, 3.583, 24.22], [0.036, 3.598, 20.911], [3.103, 1.79, 16.42], [3.104, 1.793, 18.364], [4.656, 0.898, 19.039], [4.69, 0.913, 15.764], [3.105, 1.79, 21.616], [3.102, 1.786, 23.509], [4.651, 0.89, 24.206], [4.62, 0.878, 20.998], [1.556, 4.482, 16.445], [1.522, 4.46, 18.394], [3.099, 3.58, 19.051], [3.102, 3.586, 15.746], [1.544, 4.475, 21.597], [1.544, 4.477, 23.494], [3.094, 3.581, 24.189], [3.07, 3.561, 21.009], [-0.001, 1.794, 26.81], [-0.001, 1.832, 28.712], [1.544, 0.9, 29.404], [1.516, 0.914, 26.174], [-1.549, 4.475, 26.819], [-1.517, 4.457, 28.774], [-0.0, 3.574, 29.406], [0.003, 3.544, 26.169], [3.103, 1.791, 26.806], [3.103, 1.792, 28.747], [4.66, 0.901, 29.409], [4.688, 0.911, 26.167], [1.549, 4.476, 26.826], [1.517, 4.458, 28.778], [3.102, 3.581, 29.421], [3.099, 3.585, 26.141]]}, "run_times": ["r²SCAN+rVV10 relaxation of a strained layer in VASP, 2 runs (32 atoms): 926 to 1,080 s each on 16 vCPUs (AMD EPYC).", "r²SCAN and HSE06 levels of a strained layer in VASP, 2 runs (32 atoms): 957 to 4,783 s each on 16 vCPUs (AMD EPYC, Intel Xeon).", "r²SCAN levels of a strained layer, without and with spin–orbit coupling, in VASP, 2 runs (32 atoms): 460 to 847 s each on 16 vCPUs (AMD EPYC, Intel Xeon).", "r²SCAN relaxation of the superlattice in VASP, 2 runs (96 atoms): 781 to 1,492 s each on 60 vCPUs (AMD EPYC, Intel Xeon)."]}